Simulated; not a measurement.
{"formula": "Mo4Rh5Zn", "space_group": "P4/mmm", "property": "Bader charges", "method": {"name": "r²SCAN, with Bader's analysis of the density", "program": "our DFT code", "known_error": "In our tests on over 100 crystals, our DFT code's and VASP's mean charges of an element differed by 0.01 e in the median, and by about 0.3 e at most, in perchlorates, where our DFT code's match a calculation with all the electrons."}, "notes": ["Sites are numbered by element in the order of the structure's list, and are given only where an element's atoms differ by 0.05 e or more.", "A Bader charge is not an oxidation state: in a salt it's usually smaller, and in an alloy it also counts how the atoms share the space.", "Our own script averages the atoms' charges, and gives any maximum of the density on a bond between two like atoms of a non-metal or metalloid to those atoms.", "Electrons between the atoms, as in an electride, count as an atom's unless the density has a maximum there."], "values": {"mean_charges_e": {"Mo": 0.72, "Rh": -0.64, "Zn": 0.36}, "charges_of_unlike_sites_e": {"Mo1": 0.69, "Mo2": 0.74, "Rh1": -0.69, "Rh2": -0.69, "Rh3": -0.58}, "mean_basin_volumes_Å3": {"Mo": 13.4, "Rh": 15.7, "Zn": 11.0}}, "structure": {"cell": {"a": 2.754, "c": 18.804}, "sites": [["Mo", "2g", 0, 0, 0.1029], ["Mo", "2g", 0, 0, 0.3085], ["Rh", "1c", 0.5, 0.5, 0], ["Rh", "2h", 0.5, 0.5, 0.2048], ["Rh", "2h", 0.5, 0.5, 0.4057], ["Zn", "1b", 0, 0, 0.5]], "relaxed_in": "r²SCAN", "starting_structure": "a calculated one from the Alexandria database"}, "ground_state": {"method": "r²SCAN", "program": "our DFT code", "energy_above_hull_meV_per_atom": 8, "magnetic_order": "none"}, "run_times": {"this_property": ["Our DFT code, r²SCAN single point with Bader charges (10 atoms, 676 k-points): 30 s on 4 vCPUs (AMD EPYC)."]}}